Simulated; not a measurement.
{"formula": "C16H16Cl2N2O3", "space_group": "P-1", "property": "spin–orbit splittings at the band edges", "method": {"name": "r²SCAN with spin–orbit coupling", "program": "dft", "known_error": "In our tests on 11 semiconductors with no atom heavier than tellurium, r²SCAN's split-off energies were typically 5% under the measured ones (in Carrier and Wei, arXiv:cond-mat/0403409), while its gaps are usually too narrow, and its spin splittings have had only one test against measurement (Sakano et al., arXiv:1205.3005)."}, "notes": ["The bands, and so the gap, were made self-consistent with spin–orbit coupling, with no atom moved.", "The crystal has an inversion, which with time reversal keeps every level twofold, so no band's spins are split.", "Coordinates of k are in the reciprocal axes of the conventional cell.", "The remaining notes are on the crystal's structure and ground state.", "In a crystal of molecules, the gap in r²SCAN+rVV10 was typically 35 to 45% narrower than by G₀W₀ in our tests."], "structure": {"cell": {"a": 6.638, "b": 8.614, "c": 14.325, "alpha": 72.71, "beta": 81.44, "gamma": 82.29}, "sites": [["C", "2i", 0.0127, 0.1856, 0.3798], ["C", "2i", 0.0352, 0.1709, 0.2064], ["C", "2i", 0.04, 0.8726, 0.8668], ["C", "2i", 0.0563, 0.3749, 0.8394], ["C", "2i", 0.067, 0.8559, 0.698], ["C", "2i", 0.0769, 0.7144, 0.3121], ["C", "2i", 0.1125, 0.3474, 0.6751], ["C", "2i", 0.1331, 0.6881, 0.1466], ["C", "2i", 0.1801, 0.3911, 0.75], ["C", "2i", 0.1614, 0.7586, 0.3893], ["C", "2i", 0.1982, 0.732, 0.2212], ["C", "2i", 0.2213, 0.9462, 0.843], ["C", "2i", 0.251, 0.9295, 0.6784], ["C", "2i", 0.2988, 0.4773, 0.9063], ["C", "2i", 0.3283, 0.9756, 0.7493], ["C", "2i", 0.4428, 0.3726, 0.4064], ["H", "2i", 0.0411, 0.1515, 0.0598], ["H", "2i", 0.1246, 0.2354, 0.5243], ["H", "2i", 0.1746, 0.203, 0.3717], ["H", "2i", 0.2121, 0.3613, 0.6064], ["H", "2i", 0.2249, 0.7031, 0.0759], ["H", "2i", 0.3289, 0.4358, 0.7384], ["H", "2i", 0.3132, 0.5865, 0.8435], ["H", "2i", 0.3032, 0.5083, 0.9741], ["H", "2i", 0.3306, 0.9528, 0.6045], ["H", "2i", 0.301, 0.4269, 0.3748], ["H", "2i", 0.3443, 0.7816, 0.2106], ["H", "2i", 0.4234, 0.3839, 0.8977], ["H", "2i", 0.467, 0.0366, 0.7314], ["H", "2i", 0.4475, 0.6632, 0.6503], ["H", "2i", 0.5106, 0.2113, 0.5288], ["H", "2i", 0.5046, 0.4655, 0.4291], ["O", "2i", 0.1055, 0.4161, 0.9164], ["O", "2i", 0.3433, 0.7845, 0.3802], ["O", "2i", 0.3981, 0.2348, 0.4874], ["N", "2i", 0.0316, 0.7674, 0.4715], ["N", "2i", 0.1103, 0.8025, 0.5438], ["Cl", "2i", 0.2617, 0.2644, 0.1752], ["Cl", "2i", 0.3187, 1.0038, 0.9324]], "relaxed_in": "r²SCAN+rVV10", "starting_structure": "a measured one from the Crystallography Open Database"}, "values": {"r²SCAN_gap_without_the_coupling_eV": 2.82, "r²SCAN_gap_with_the_coupling_eV": 2.82, "valence_top_at": "zone-boundary point k = (0, 0.5, 0)", "conduction_bottom_at": "zone-boundary point k = (0.5, 0.5, 0.5)", "valence_spin_splitting_meV": 0, "valence_spin_splitting_coefficient_α_eV_Å": 0, "conduction_spin_splitting_meV": 0, "conduction_spin_splitting_coefficient_α_eV_Å": 0}, "ground_state": {"method": "r²SCAN+rVV10", "program": "dft", "energy_above_hull_meV_per_atom": 301, "magnetic_order": "none"}, "notes_on_the_results": {"notes": ["Without the coupling, neither edge is a threefold level that lies clear of the other bands, so no split-off energy is given.", "The remaining notes are on the crystal's structure and ground state.", "Its volume ends 8% smaller than in the measured structure from which it began. The calculation leaves out thermal and zero-point expansion."]}, "run_times": {"this_property": ["r²SCAN single point, 2 runs (78 atoms): 13 s (18 k-points) and 70 s (64 k-points) on 16 vCPUs (Intel Xeon).", "r²SCAN single point with band energies, 2 runs (78 atoms, 18 k-points): 41 s (bands at 29 k-points) and 66 s (bands at 88 k-points) on 16 vCPUs (Intel Xeon).", "r²SCAN+SOC single point with band energies (78 atoms, 18 k-points, with a search for the band edges over many further k-points): 78 s on 16 vCPUs (Intel Xeon).", "Together these used 71 vCPU-minutes."]}}